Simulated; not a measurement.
{"formula": "BaSbO2Cl", "space_group": "Cmcm", "property": "point defect", "of": {"defect": "Ba vacancy"}, "method": {"name": "DD-RSH-CAM supercell at one k-point, with the atoms held where r²SCAN left them after a search in PBEsol, and corrected for its size", "program": "VASP 6.6.1, with our DFT code for the band gap and the permittivities, and pydefect 0.10.1 for the correction"}, "notes": ["Charges from +4 to −2 were calculated, in a supercell of 60 atoms whose images lie 11.1 Å apart. There, at one mean-value k-point, away from Γ, VASP relaxed 34 defect structures with PBEsol, and then, with r²SCAN, the best at each charge that the defect held. A relaxation stops, often at its first step in the second functional, once it is predicted to gain under 4 meV more in the first or 8 meV in the second, and that gain is counted. One that runs out of steps may have up to 50 meV left. The size correction (after Kumagai and Oba) uses a static permittivity of 9.1 to 12.3 by axis.", "VASP then ran DD-RSH-CAM on four of the defect's structures and on the perfect cell, with the atoms held. Those are the states that were stable in r²SCAN or might become so, and the hybrid hasn't tested any other charge. The valence-band top is the perfect cell's highest level, moved by r²SCAN's step from its k-point to the true top, and the gap of 5.1 eV is DD-RSH-CAM's by our DFT code. These values leave out spin–orbit coupling, which narrows the ground state's gap by 0.02 eV. DD-RSH-CAM's share of exact exchange falls from 100% at short range to 27% at long range, which is the inverse of the crystal's electronic permittivity, and is half way between at 0.4 Å.", "The remaining notes are on the crystal's structure and ground state.", "The gap in r²SCAN is typically 20 to 30% too narrow, by our tests."], "caution": "Some of these results are doubtful; see the notes after them.", "structure": {"cell": {"a": 5.88, "b": 12.924, "c": 5.544}, "sites": [["Ba", "4c", 0, 0.1278, 0.25], ["Sb", "4c", 0, 0.4311, 0.25], ["O", "8e", 0.2837, 0, 0], ["Cl", "4c", 0, 0.7518, 0.25]], "relaxed_in": "r²SCAN", "starting_structure": "a measured one from the Crystallography Open Database"}, "values": {"stable_charges": null, "transition_levels": null}, "ground_state": {"method": "r²SCAN", "program": "our DFT code", "energy_above_hull_meV_per_atom": 0, "magnetic_order": "none"}, "notes_on_the_results": {"notes": ["Its levels in DD-RSH-CAM aren't settled, since not every run finished soundly.", "Counting from the valence-band top, the study from r²SCAN's energies, in HSE06's gap of 4.0 eV, has (0/−1) unsettled at 0.17 eV; (−1/−2) at 1.24 eV. That puts (−1/−2) 2.74 eV below HSE06's conduction-band bottom. That study's energy at a charge of −1 isn't plain r²SCAN's, whose self-interaction tends to spread a carrier. The trapped hole's energy is taken from its orbital, as calculated in the same structure without that carrier.", "These further numbers aren't settled. By DD-RSH-CAM's own states, at 0, −1 and −2, the metastable (−1/−2) lies 1.59 eV above the valence-band top, and (0/−2) lies 1.68 eV above the valence-band top."], "on_the_method": {"known_error": "This sort of defect wasn't checked systematically, but donors' levels deeper than 0.1 eV were 0.4 eV from measured ones on average, and anion vacancies' 0.2 eV."}}, "run_times": {"this_property": ["Our DFT code, r²SCAN DFPT permittivity and Born charges with their ground state (10 atoms, 48 k-points, further k-points of its own for the field's response): 14 s on 16 vCPUs (AMD EPYC).", "Our DFT code, RPA@r²SCAN dielectric matrix at one q-point with its ground state (10 atoms, 4 k-points, 879 empty bands, 150 eV screening cutoff): 29 s on 16 vCPUs (Intel Xeon).", "Our DFT code, DD-RSH-CAM single point (10 atoms, 36 k-points): 45 s on 16 vCPUs (Intel Xeon).", "Our DFT code, DD-RSH-CAM's screened stand-in single point with band energies (10 atoms, 36 k-points, bands at 3 k-points): 38 s on 16 vCPUs (AMD EPYC).", "Our DFT code, r²SCAN single point (10 atoms, 48 k-points): 7 s on 4 vCPUs (AMD EPYC).", "Our DFT code, HSE06 single point with band energies (10 atoms, 36 k-points, bands at 3 k-points): 43 s on 16 vCPUs (AMD EPYC).", "Our DFT code, r²SCAN single point with band energies (10 atoms, 90 k-points, bands at 4 k-points): 10 s on 4 vCPUs (AMD EPYC).", "Our DFT code, r²SCAN DFPT Γ-point phonons, permittivity and Born charges with their ground state (10 atoms, 48 k-points, further k-points of its own for the field's response): 26 s on 16 vCPUs (AMD EPYC).", "pydefect, finite-size charge corrections, 37 runs: 2 to 4 s each on 4 vCPUs, summing to 1.7 min.", "Its runs, timed or not, include those on the perfect crystal, and the semilocal search for the defect's structures."]}}